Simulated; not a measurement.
{"material": "amorphous SiO₂/largely crystalline HfO₂ with an oxide layer of 75% Nb and 25% Ac", "family": "dipole layers between amorphous silica and largely crystalline hafnia", "design": {"dopant": "Ac", "codopant": "Nb", "share": 75}, "added_cations_1e14_per_cm2": {"Ac": 1.81, "Nb": 5.44}, "method": "Learned potentials made this structure. NEP89 quenched the two films, and PET-MAD relaxed them, and then, with every mass set to 25 u, melted the middle of the stack at 5000 K, held it at 3200 K for 4.5 ps, cooled it to 1400 K in 9 ps and then to 100 K, and relaxed it. r²SCAN at 500 eV (PAW, Γ point, dipole correction) then relaxed it for up to 12 steps, towards 0.12 eV/Å. Atoms tagged 0 stayed where the potentials put them, and those tagged 2 moved as one body. The undoped stacks' and crystalline oxides' values were calculated beforehand in the DFT code, with the same PAW files. A threshold shift is the vacuum step of a blank, which is the same stack with a layer of HfO₂, less this stack's.", "check_against_measurements": "This method missed its check: for six elements, differences between mean shifts were 0.32 V off, where 0.25 was allowed and predicting no change gives 0.44. That supports a large change's direction, and not its size. The other quantities are unchecked. No measured shift was compared for Ac. No measured shift was compared for Nb.", "limits": "There is no silicon channel, gate metal or fixed charge, and the layer was put at the interface by hand. The potentials have no explicit long-range electrostatics. PET-MAD's energies favour large dipoles more than r²SCAN's do, so it probably exaggerates differences between layers. The slab's free faces can set its gap. The melt's height is fixed by an assumed volume for each oxide, which the added thickness mostly repeats.", "note": "This is one small glass. Its step scatters from glass to glass by 0.6 to 1.2 V, depending on the layer, so only the mean of many is a prediction. A state's shares are as the DFT code divides it among the atoms, and another division would give other shares.", "zero_of_the_shifts": "The blank only adds HfO₂ to HfO₂, which should shift nothing, yet its vacuum step lies 0.26 ± 0.05 V from that of the stack with no layer, for an unknown cause. So the zero of these shifts is unsure by about that much, and those from the blank were mostly more negative than the measured ones. This layer's mean shift is negative from the blank and positive from the stack with no layer, so the calculation doesn't show which way it moves a threshold.", "threshold_shift_of_all_cells_V": {"mean": -0.181, "standard_error": 0.074, "cells": 128, "mean_from_the_stack_with_no_layer": 0.084}, "r2SCAN": {"vacuum_step_hafnia_less_silica_eV": -0.507, "slab_gap_eV": 3.69, "highest_filled_state_shares": {"Si": 0.0, "O": 0.96, "Hf": 0.04, "Nb": 0.0, "Ac": 0.0}, "lowest_empty_state_shares": {"Si": 0.01, "O": 0.33, "Hf": 0.03, "Nb": 0.62, "Ac": 0.01}, "threshold_shift_V": -1.019, "largest_force_left_eV_per_angstrom": 0.05, "dopants": {"Ac": {"effective_coordination_number": 6.28, "oxygen_bond_angstrom": 2.529, "share_of_its_oxygens_on_Si": 0.0, "share_of_its_oxygens_on_Hf": 0.58}, "Nb": {"effective_coordination_number": 4.71, "oxygen_bond_angstrom": 1.916, "share_of_its_oxygens_on_Si": 0.15, "share_of_its_oxygens_on_Hf": 0.56}}, "Si_O_Si_bridges": 46, "oxygens_on_one_Si": 4, "O_O_bonds": 0}, "structure_from_the_learned_potentials": {"cell_angstrom": [10.5, 10.5, 30.0], "elements": "Si Si O O Si O Si O Si Si O O O O O O Si O O Si O O Si O O O O O Si O O O O Si O O Si Si O O Si O Si Si O O Si Si O O O O O O Si O O O O O O O Si O O Si O Si Si O O Si O O O Hf Hf O Hf Hf O Hf Hf O O O O O O Hf O O O O O O O O O Hf Hf O O O Hf Hf O O O Hf O O O O Hf O Hf O O Hf Hf O Hf Hf Hf Hf O O O O O Hf O Hf O O O O O Hf O O O Hf O O O O Nb Nb Ac O O O O Nb O O Nb Nb O O O O O O Nb O O Ac", "tags": "10101111000111100010000110110000000110011110001110101001110001100001000111221222111212212211122122212112111212222121112212112121112222112121112211111111111111111111111111", "positions_angstrom": [[0.247, 5.094, 10.962], [3.743, 7.962, 6.244], [9.526, 7.366, 12.998], [6.683, 7.696, 8.139], [8.632, 5.97, 13.02], [1.387, 8.009, 9.489], [6.308, 9.652, 12.258], [2.673, 5.599, 9.25], [7.82, 4.75, 7.297], [2.595, 2.684, 7.573], [5.491, 1.182, 6.41], [2.147, 0.809, 12.343], [4.28, 5.908, 12.425], [4.172, 1.704, 13.582], [5.922, 10.066, 10.709], [7.615, 5.301, 8.815], [2.109, 6.927, 8.553], [10.08, 1.79, 8.409], [6.023, 6.754, 10.52], [6.416, 6.373, 9.023], [4.412, 10.348, 8.372], [3.906, 3.559, 7.892], [4.159, 0.345, 6.836], [7.849, 9.19, 12.3], [5.449, 8.276, 12.578], [9.396, 4.462, 7.133], [2.889, 3.34, 12.301], [4.213, 1.424, 10.77], [6.806, 7.455, 6.527], [1.114, 6.364, 7.421], [6.284, 1.548, 8.906], [2.072, 2.208, 9.009], [2.573, 7.153, 5.391], [4.028, 4.717, 9.013], [5.128, 5.672, 8.36], [0.322, 3.713, 10.164], [10.272, 7.815, 9.529], [6.64, 1.864, 7.341], [7.368, 5.939, 6.271], [1.718, 5.458, 11.691], [0.534, 0.869, 12.344], [0.587, 4.192, 15.126], [9.379, 8.841, 12.255], [9.496, 8.738, 6.599], [3.752, 9.564, 5.943], [1.523, 3.654, 6.9], [3.42, 1.796, 12.148], [0.549, 2.212, 9.605], [4.27, 4.282, 10.522], [0.493, 5.216, 5.204], [7.063, 6.15, 12.714], [6.892, 3.44, 7.064], [7.0, 1.909, 16.847], [9.544, 8.254, 8.16], [1.056, 6.641, 5.829], [10.172, 6.247, 9.981], [9.714, 8.731, 10.692], [0.183, 1.181, 10.792], [3.296, 7.754, 7.808], [2.926, 1.389, 6.682], [8.011, 1.134, 6.943], [10.414, 9.941, 12.855], [3.273, 4.802, 11.73], [10.473, 7.84, 5.646], [5.292, 7.533, 5.911], [9.605, 1.288, 6.915], [10.063, 10.273, 6.534], [5.18, 0.59, 9.683], [0.107, 3.94, 6.196], [7.954, 8.522, 6.057], [10.096, 2.412, 5.807], [5.672, 6.752, 12.094], [3.355, 2.268, 20.791], [2.807, 7.656, 19.29], [1.965, 3.994, 22.979], [8.684, 0.493, 24.361], [7.262, 2.153, 18.835], [4.683, 7.499, 22.786], [3.438, 0.496, 24.371], [6.098, 2.245, 23.261], [3.915, 3.08, 16.287], [4.631, 0.537, 20.645], [10.478, 4.014, 17.305], [9.935, 3.998, 22.775], [5.131, 0.401, 15.804], [9.934, 0.496, 22.779], [4.734, 2.249, 24.737], [8.215, 7.222, 18.979], [4.683, 0.499, 22.783], [0.851, 5.746, 23.261], [8.845, 3.578, 18.552], [3.25, 4.073, 18.971], [8.404, 5.48, 20.697], [9.932, 7.497, 22.776], [1.964, 7.498, 22.981], [9.748, 5.922, 16.857], [9.982, 2.248, 24.735], [7.542, 9.246, 24.785], [7.541, 5.741, 24.79], [7.242, 9.257, 19.218], [6.098, 9.246, 23.263], [5.8, 2.202, 21.168], [8.621, 9.141, 20.699], [2.291, 2.246, 24.796], [9.488, 7.192, 20.721], [1.898, 5.779, 19.557], [0.022, 8.237, 15.785], [2.292, 9.246, 24.796], [3.354, 9.36, 20.982], [3.436, 7.496, 24.373], [7.213, 0.495, 22.969], [4.684, 4.003, 22.785], [1.963, 0.496, 22.983], [0.671, 4.081, 19.315], [0.851, 2.245, 23.265], [3.061, 0.441, 19.062], [6.717, 5.858, 19.214], [5.816, 5.836, 21.015], [9.983, 9.242, 24.735], [8.687, 7.492, 24.362], [9.608, 3.856, 20.65], [7.54, 2.243, 24.784], [9.652, 0.513, 20.651], [4.416, 7.606, 20.696], [0.85, 9.245, 23.264], [1.863, 2.269, 19.403], [7.214, 3.996, 22.971], [8.483, 2.212, 20.756], [8.473, 9.009, 17.43], [0.57, 2.254, 21.104], [7.21, 7.494, 22.977], [3.436, 3.995, 24.372], [9.982, 5.743, 24.732], [8.686, 3.993, 24.36], [0.542, 5.756, 21.197], [9.425, 2.646, 16.073], [4.733, 5.746, 24.747], [5.893, 9.282, 21.119], [2.29, 5.746, 24.792], [4.58, 3.912, 20.657], [8.766, 5.187, 14.404], [6.142, 3.854, 19.283], [4.735, 9.248, 24.742], [6.096, 5.743, 23.268], [8.413, 0.095, 15.176], [10.433, 2.041, 13.296], [3.375, 5.742, 20.907], [5.744, 7.699, 19.148], [3.684, 1.407, 15.385], [3.729, 4.863, 16.939], [1.211, 6.409, 14.926], [8.51, 0.5, 18.926], [2.131, 0.517, 15.507], [7.682, 2.632, 14.109], [0.904, 8.968, 17.974], [6.979, 1.112, 15.082], [1.237, 2.439, 17.455], [0.676, 9.266, 21.038], [9.835, 7.712, 17.478], [9.473, 3.332, 14.368], [6.226, 0.26, 13.391], [0.2, 6.998, 19.154], [3.469, 5.777, 15.374], [0.61, 0.592, 19.251], [5.968, 0.441, 19.096], [1.853, 5.5, 17.382], [1.92, 9.449, 19.561], [5.264, 5.598, 17.623], [9.577, 4.935, 12.11], [10.417, 0.343, 16.641]]}, "structure_after_r2SCAN": {"cell_angstrom": [10.5, 10.5, 30.0], "elements": "Si Si O O Si O Si O Si Si O O O O O O Si O O Si O O Si O O O O O Si O O O O Si O O Si Si O O Si O Si Si O O Si Si O O O O O O Si O O O O O O O Si O O Si O Si Si O O Si O O O Hf Hf O Hf Hf O Hf Hf O O O O O O Hf O O O O O O O O O Hf Hf O O O Hf Hf O O O Hf O O O O Hf O Hf O O Hf Hf O Hf Hf Hf Hf O O O O O Hf O Hf O O O O O Hf O O O Hf O O O O Nb Nb Ac O O O O Nb O O Nb Nb O O O O O O Nb O O Ac", "tags": "10101111000111100010000110110000000110011110001110101001110001100001000111221222111212212211122122212112111212222121112212112121112222112121112211111111111111111111111111", "positions_angstrom": [[0.285, 5.016, 10.95], [3.743, 7.962, 6.244], [9.527, 7.27, 13.087], [6.683, 7.696, 8.139], [8.68, 5.856, 13.076], [1.393, 8.039, 9.456], [6.338, 9.572, 12.227], [2.684, 5.606, 9.249], [7.82, 4.75, 7.297], [2.595, 2.684, 7.573], [5.491, 1.182, 6.41], [2.127, 0.745, 12.294], [4.332, 5.82, 12.425], [4.133, 1.347, 13.663], [5.96, 9.994, 10.666], [7.615, 5.301, 8.815], [2.109, 6.927, 8.553], [10.08, 1.79, 8.409], [6.087, 6.684, 10.548], [6.416, 6.373, 9.023], [4.412, 10.348, 8.372], [3.906, 3.559, 7.892], [4.159, 0.345, 6.836], [7.844, 9.022, 12.24], [5.441, 8.211, 12.563], [9.396, 4.462, 7.133], [3.096, 3.238, 12.433], [4.25, 1.341, 10.817], [6.806, 7.455, 6.527], [1.114, 6.364, 7.421], [6.284, 1.548, 8.906], [2.072, 2.208, 9.009], [2.573, 7.153, 5.391], [4.028, 4.717, 9.013], [5.128, 5.672, 8.36], [0.321, 3.593, 10.234], [10.293, 7.74, 9.506], [6.64, 1.864, 7.341], [7.368, 5.939, 6.271], [1.771, 5.285, 11.714], [0.52, 0.743, 12.256], [0.721, 3.804, 15.108], [9.376, 8.693, 12.285], [9.496, 8.738, 6.599], [3.752, 9.564, 5.943], [1.523, 3.654, 6.9], [3.465, 1.652, 12.228], [0.562, 2.134, 9.613], [4.264, 4.201, 10.492], [0.493, 5.216, 5.204], [7.093, 6.066, 12.798], [6.892, 3.44, 7.064], [7.232, 1.377, 16.961], [9.544, 8.254, 8.16], [1.056, 6.641, 5.829], [10.33, 6.142, 9.872], [9.691, 8.53, 10.72], [0.211, 0.994, 10.688], [3.296, 7.754, 7.808], [2.926, 1.389, 6.682], [8.011, 1.134, 6.943], [10.423, 9.826, 12.794], [3.35, 4.678, 11.763], [10.473, 7.84, 5.646], [5.292, 7.533, 5.911], [9.605, 1.288, 6.915], [10.063, 10.273, 6.534], [5.204, 0.555, 9.697], [0.107, 3.94, 6.196], [7.954, 8.522, 6.057], [10.096, 2.412, 5.807], [5.731, 6.681, 12.129], [3.718, 1.712, 20.746], [3.152, 7.116, 19.242], [2.345, 3.436, 22.938], [9.065, -0.065, 24.319], [7.541, 1.601, 19.016], [5.063, 6.941, 22.744], [3.818, -0.063, 24.329], [6.479, 1.687, 23.219], [4.213, 2.436, 16.41], [4.952, -0.032, 20.603], [10.762, 3.466, 17.27], [10.316, 3.44, 22.733], [5.326, -0.14, 15.741], [10.315, -0.062, 22.737], [5.114, 1.691, 24.695], [8.55, 6.697, 18.983], [5.064, -0.059, 22.741], [1.232, 5.187, 23.219], [9.163, 2.998, 18.596], [3.577, 3.526, 18.954], [8.761, 4.926, 20.676], [10.313, 6.939, 22.734], [2.344, 6.939, 22.939], [10.017, 5.366, 16.923], [10.362, 1.69, 24.693], [7.922, 8.688, 24.743], [7.922, 5.183, 24.748], [7.59, 8.703, 19.205], [6.479, 8.687, 23.221], [6.199, 1.628, 21.063], [8.994, 8.588, 20.673], [2.672, 1.688, 24.754], [9.836, 6.634, 20.703], [2.239, 5.247, 19.504], [0.282, 7.682, 15.779], [2.673, 8.688, 24.754], [3.7, 8.81, 20.932], [3.817, 6.938, 24.331], [7.594, -0.063, 22.928], [5.064, 3.445, 22.744], [2.344, -0.062, 22.941], [1.014, 3.547, 19.255], [1.231, 1.687, 23.223], [3.406, -0.107, 19.005], [7.06, 5.322, 19.173], [6.17, 5.298, 20.979], [10.363, 8.684, 24.694], [9.068, 6.934, 24.32], [9.975, 3.312, 20.614], [7.921, 1.685, 24.742], [10.021, -0.044, 20.627], [4.765, 7.057, 20.655], [1.23, 8.687, 23.222], [2.216, 1.732, 19.343], [7.594, 3.438, 22.929], [8.854, 1.657, 20.803], [8.776, 8.486, 17.415], [0.952, 1.714, 21.056], [7.591, 6.935, 22.935], [3.817, 3.437, 24.33], [10.363, 5.185, 24.69], [9.067, 3.435, 24.318], [0.906, 5.194, 21.159], [9.626, 2.221, 16.055], [5.114, 5.188, 24.705], [6.249, 8.715, 21.09], [2.671, 5.188, 24.75], [4.911, 3.381, 20.618], [8.88, 4.956, 14.387], [6.457, 3.342, 19.267], [5.116, 8.69, 24.7], [6.477, 5.185, 23.226], [8.52, -0.33, 15.11], [10.374, 1.947, 13.118], [3.72, 5.197, 20.864], [6.079, 7.152, 19.107], [3.817, 0.826, 15.451], [4.094, 4.271, 16.923], [1.646, 5.932, 14.952], [8.835, -0.034, 18.94], [2.331, -0.173, 15.543], [7.748, 2.379, 14.292], [1.198, 8.43, 17.946], [7.124, 0.743, 15.181], [1.547, 1.903, 17.384], [1.048, 8.733, 20.993], [10.135, 7.163, 17.469], [9.511, 3.079, 14.404], [6.334, 0.196, 13.332], [0.542, 6.461, 19.139], [3.875, 5.073, 15.306], [0.952, 0.063, 19.201], [6.29, -0.144, 19.08], [2.237, 4.99, 17.328], [2.254, 8.906, 19.488], [5.614, 5.052, 17.591], [9.564, 4.942, 12.018], [10.548, -0.156, 16.667]]}, "run_times": ["melt and quench of 2 cells with the learned potential PET-MAD, 64 runs (170 atoms): 3,037 to 6,193 s each on 4 vCPUs (AMD EPYC, Intel Xeon).", "r²SCAN relaxation, 128 runs (170 atoms): 350 to 2,711 s each on 16 vCPUs (AMD EPYC, Intel Xeon).", "HSE06 single point, 4 runs (170 atoms): 1,071 to 3,193 s each on 16 vCPUs (AMD EPYC, Intel Xeon)."]}